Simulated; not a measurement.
{"formula": "Mg2Pd4Ag3", "space_group": "C2/m", "property": "orbital make-up of the electronic states", "method": {"name": "r²SCAN, with Löwdin's projections of the states", "program": "our DFT code", "known_error": "In our tests on 61 crystals, our DFT code and VASP agreed within 0.05 eV on a centre and 1 point on a share nine times in ten, but another choice of orbitals often changes a share by 10 to 60% of itself, and typically moves a centre by 0.1 eV, or by 0.3 for an early metal's d and 0.7 for a metal's p."}, "notes": ["Our DFT code projects the states on free atoms' orbitals, made orthogonal by Löwdin's method, and our own script averages over energy, so counts and shares are approximate.", "A shell's centre is the mean energy of the middle 80% of its filled states, over all its element's atoms, and its marks are the means around their 10% and 90% points. Its count includes its share of the bonds, so a formally empty shell has one too.", "Energies are from the Fermi level, and states are counted down to −12 eV. A shell may have gaps between its marks, so its centre is a mean and needn't be a level. Weight in a distant band can pull a mark far out, and the centre too.", "Densities of states are of both spins, and are converged to about 5%, except beside narrow peaks and in dips. Those at the Fermi level are averaged over about 0.1 eV, so beside a steep edge they take in its tail."], "caution": "Some of these results are doubtful; see the notes after them.", "structure": {"cell": {"a": 8.716, "b": 4.056, "c": 8.461, "beta": 105.46}, "sites": [["Mg", "4i", 0.3314, 0, 0.7862], ["Pd", "4i", 0.003, 0, 0.332], ["Pd", "4i", 0.3346, 0, 0.113], ["Ag", "2a", 0, 0, 0], ["Ag", "4i", 0.336, 0, 0.4456]], "relaxed_in": "r²SCAN", "starting_structure": "a calculated one from the Alexandria database"}, "values": {"filled_shells": {"Pd 4d": {"electrons_per_atom": 9.6, "centre_eV": -2.52, "lower_mark_eV": -4.6, "upper_mark_eV": -1.3}, "Ag 4d": {"electrons_per_atom": 9.9, "centre_eV": -4.87, "lower_mark_eV": -5.8, "upper_mark_eV": -2.8}}, "states_at_the_fermi_level_per_eV_per_atom": 0.28, "mean_states_per_eV_per_atom_in_ranges_from_the_fermi_level": {"−1.5 to 0 eV": 0.62, "−0.3 to 0 eV": 0.25, "0 to 0.3 eV": 0.32, "0 to 1.5 eV": 0.29}, "shares_at_the_fermi_level_percent": {"Pd 4d": 29, "Ag 4d": 5, "the rest": 66}, "states_at_the_fermi_level_per_eV_per_atom_of_its_element": {"Pd 4d": 0.18, "Ag 4d": 0.042}}, "ground_state": {"method": "r²SCAN", "program": "our DFT code", "energy_above_hull_meV_per_atom": 34, "magnetic_order": "none"}, "notes_on_the_results": {"notes": ["Within 1.5 eV of the Fermi level the density of states, per eV and atom and averaged over about 0.1 eV, is highest (1.73) at the lower end of that range. Within 1.5 eV of the Fermi level it is lowest (0.24) at the upper end of that range.", "The rest of the states lies in shells that aren't named, such as most elements' outer s, or in no orbital, as between the atoms. At the Fermi level it is so large that the named shells are a poor description. Most metals' empty p shells aren't projected on, so their neighbours' counts and shares take in part of that weight."]}, "run_times": {"this_property": ["Our DFT code, r²SCAN single point with density of states (9 atoms, 500 k-points, 2,592-point k-mesh for the density of states): 81 s on 16 vCPUs (Intel Xeon)."]}}